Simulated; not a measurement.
{"molecule": "TiCl4", "what": "The cross section and rate for the ionisation of titanium tetrachloride by electrons, with its polarisability, in the gas", "formula": "Cl4Ti", "about": "Each species is calculated as one molecule in vacuum, in its lowest form found. Molecules are chosen to fill series, and some have never been made.", "series": ["The ions of MCl4, in the gas", "The ions of TiCl3X, in the gas", "The ions of TiX4, in the gas", "The ions of TiCp₄₋ₙClₙ, in the gas", "The ions of TiH₄₋ₙClₙ, in the gas", "The ions of TiMe₄₋ₙClₙ, in the gas", "The ions of TiEt₄₋ₙClₙ, in the gas", "The ions of Ti(CF3)₄₋ₙClₙ, in the gas", "The ions of Ti(vinyl)₄₋ₙClₙ, in the gas", "The ions of Ti(SiH3)₄₋ₙClₙ, in the gas", "The ions of TiF₄₋ₙClₙ, in the gas", "The ions of TiClₙ, in the gas", "The ions of TiCl₄₋ₙBrₙ, in the gas", "The ions of TiCl₄₋ₙIₙ, in the gas", "The ions of TiCl₄₋ₙ(NCO)ₙ, in the gas", "The ions of TiCl₄₋ₙ(NH2)ₙ, in the gas", "The ions of TiCl₄₋ₙ(NHMe)ₙ, in the gas", "The ions of TiCl₄₋ₙ(NMe2)ₙ, in the gas", "The ions of TiCl₄₋ₙ(NEtMe)ₙ, in the gas", "The ions of TiCl₄₋ₙ(NEt2)ₙ, in the gas", "The ions of TiCl₄₋ₙ(OH)ₙ, in the gas", "The ions of TiCl₄₋ₙ(OMe)ₙ, in the gas", "The ions of TiCl₄₋ₙ(OEt)ₙ, in the gas", "The ions of TiCl₄₋ₙ(OiPr)ₙ, in the gas", "The ions of TiCl₄₋ₙ(OtBu)ₙ, in the gas", "The ions of TiCl₄₋ₙ(SMe)ₙ, in the gas"], "method": {"structure": "The lowest form found of the neutral, a singlet, from starts that the learned potential OrbMol-v2 proposed. It was relaxed in ωB97X-D3(BJ), in PySCF.", "cross_section": "The binary-encounter-Bethe (BEB) model of Kim and Rudd (Phys. Rev. A 50, 3954), a formula with no fitted constant, on the binding and kinetic energies of Hartree–Fock orbitals from PySCF 2.15.1. Those are in def2-TZVP. The level with the largest share (95%) of the orbital that ωB97X-D3(BJ)'s ion lacks is moved to ωB97M-V's vertical ionisation energy, as is any that lies above that, and the others keep Hartree–Fock's energies, which are often too deep. The rates depend strongly on those levels, so they're rougher than the peak. It's the total over all the ions that a collision gives, but leaves out excitation followed by autoionisation. Orbitals of like energies are listed together. Atoms beyond Ne have that basis uncontracted, and SBKJC core potentials, after Huo and Kim (Chem. Phys. Lett. 319, 576). Ionisation from those cores is left out.", "on_G₀W₀'s_levels": "The same sum, on ωB97X-D3(BJ)'s orbitals in that basis, with their binding energies from PySCF's G₀W₀ (density-fitted, by analytic continuation), and with no level moved. Each estimates a band of the photoelectron spectrum, without spin–orbit coupling, though beyond about 20 eV a real band often breaks up into satellites. Levels that DFT puts deeper than 40 eV only keep DFT's energies, and are marked so. A level's make-up is Löwdin's, in the free atoms' orbitals.", "dipole_and_polarisability": "ωB97M-V without its VV10 term, in PySCF, with all electrons in x2c-TZVPPall and diffuse functions. The polarisability is the electronic part alone, from the dipole in small static fields."}, "checks_against_measurements": ["On 1 measured peak cross section of a transition metal's compound, BEB on Hartree–Fock's levels is off by 0.30 Å² (2.0%), but that is too few to judge. BEB on G₀W₀'s levels is off by 9.7%.", "The rates, and the cross sections away from the peak, aren't checked.", "On 23 measured first photoelectron bands of transition metals' compounds (mostly closed shells), G₀W₀ is off by a mean of 0.25 eV (2.6%) and at most 0.7 eV, which passes the limit of 5% that was set beforehand. Their deeper levels aren't checked.", "On 16 measured polarisabilities (of hydrides, halides, three metallocenes and OsO4), ωB97M-V is off by a mean of 0.31 Å³ (3.6%), which passes the limit of 6% that was set beforehand, as do its trends. It had no case like this one, so this counts as unchecked."], "vertical_ionisation_energy_eV": {"ωB97M-V": 11.83, "PBE0-D3(BJ)": 11.47, "r²SCAN-D4": 11.17, "B2GP-PLYP-D3(BJ)": 11.67, "CCSD(T)": 11.81}, "Hartree–Fock_orbitals_[binding_eV,kinetic_eV,electrons]": [[12.9, 24.4, 6, "moved to the ionisation energy"], [14.1, 22.4, 6], [14.4, 24.4, 4], [15.0, 33.9, 6], [15.4, 23.5, 2], [30.0, 16.9, 6], [30.4, 14.7, 2], [55.3, 66.5, 6], [85.8, 37.7, 2]], "BEB_cross_section_Å²": {"12 eV": 0.0489, "15 eV": 1.23, "20 eV": 5.05, "30 eV": 9.93, "50 eV": 13.9, "70 eV": 14.7, "100 eV": 14.3, "200 eV": 11.2, "500 eV": 6.53, "1000 eV": 3.95}, "its_peak": {"eV": 73, "Å²": 14.7}, "BEB_rate_coefficient_for_Maxwellian_electrons_m³_per_s": {"kT = 2 eV": {"value": 1.8e-16, "with_the_methods'_highest_and_lowest_ionisation_energies": [1.8e-16, 2.5e-16]}, "kT = 3 eV": {"value": 2e-15, "with_the_methods'_highest_and_lowest_ionisation_energies": [2e-15, 2.5e-15]}, "kT = 5 eV": {"value": 1.7e-14, "with_the_methods'_highest_and_lowest_ionisation_energies": [1.7e-14, 1.8e-14]}, "kT = 10 eV": {"value": 9.7e-14, "with_the_methods'_highest_and_lowest_ionisation_energies": [9.7e-14, 1e-13]}}, "on_G₀W₀'s_levels": {"G₀W₀_levels_[binding_eV,kinetic_eV,electrons,make-up]": [[12.0, 24.7, 6, "100% Cl 3p"], [13.0, 22.7, 6, "96% Cl 3p"], [13.3, 27.3, 4, "78% Cl 3p, 22% Ti 3d"], [13.7, 37.5, 6, "76% Cl 3p, 20% Ti 3d"], [14.1, 23.7, 2, "88% Cl 3p"], [25.1, 17.1, 6, "93% Cl 3s"], [25.8, 14.9, 2, "83% Cl 3s"], [47.3, 65.3, 6, "98% Ti 3p", "DFT's"], [72.6, 37.1, 2, "98% Ti 3s", "DFT's"]], "BEB_cross_section_Å²": {"12 eV": 0.00326, "15 eV": 1.92, "20 eV": 6.13, "30 eV": 11.5, "50 eV": 15.7, "70 eV": 16.5, "100 eV": 15.9, "200 eV": 12.4, "500 eV": 7.18, "1000 eV": 4.32}, "its_peak": {"eV": 71, "Å²": 16.5}, "BEB_rate_coefficient_for_Maxwellian_electrons_m³_per_s": {"kT = 2 eV": 2.3e-16, "kT = 3 eV": 2.6e-15, "kT = 5 eV": 2e-14, "kT = 10 eV": 1.1e-13}, "agreement": "Its first level, at 11.99 eV, is 1% above ωB97M-V's vertical ionisation energy without its spin–orbit shift. Its peak is 12% above that on Hartree–Fock's levels, and its rate at kT = 3 eV is 26% above theirs."}, "in_ωB97M-V": {"dipole_moment_D": 0.0, "mean_polarisability_Å³": 13.9}, "atoms_in_ωB97X-D3(BJ)_Å": "Ti 0.000 0.000 0.000; Cl 1.556 -1.169 -0.929; Cl 0.656 2.044 0.198; Cl -0.436 -0.807 1.951; Cl -1.777 -0.069 -1.220", "run_times": ["ωB97X-D3(BJ) relaxations of a neutral species, with its vibrations, and its single points in four functionals and with spin–orbit coupling, and its ions at that structure, its Hartree–Fock orbitals and its dipole in small fields, in PySCF (5 atoms): 949 s on 4 vCPUs (AMD EPYC).", "ωB97X-D3(BJ) single points of a neutral and its cation, with the neutral's Hartree–Fock orbitals and G0W0 levels, in PySCF (5 atoms): 114 s on 4 vCPUs (Intel Xeon)."]}